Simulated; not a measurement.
{"formula": "Rb2LiInAs2", "space_group": "Ibam", "property": "effective masses", "method": {"name": "r²SCAN+rVV10 without spin–orbit coupling or phonons, as the bare bands' conductivity masses, averaged over each edge's carriers at 300 K", "program": "The DFT code and BoltzTraP2 26.3.1", "known_error": "In our tests against HSE06 with spin–orbit coupling, r²SCAN's mean masses were 8% off for the electrons of 12 semiconductors and 13% off for the holes of nine, which were mostly too light."}, "notes": ["A carrier's mass is the harmonic mean over directions.", "The distance to the next band is the least at one k-point, among the states within 0.1 eV of the edge.", "Spin–orbit coupling on its heavy atoms can change the masses markedly.", "Coordinates of k are in the reciprocal axes of the conventional cell.", "The remaining notes are on the crystal's structure and ground state.", "The gap in r²SCAN+rVV10 is typically 20 to 30% too narrow, by our tests."], "caution": "The crystal's structure or ground state is in some doubt; see the notes after the results.", "structure": {"cell": {"a": 6.516, "b": 15.864, "c": 6.615}, "sites": [["Rb", "8j", 0.235, 0.1748, 0], ["Li", "4a", 0, 0, 0.25], ["In", "4b", 0.5, 0, 0.25], ["As", "8j", 0.2394, 0.4068, 0]], "relaxed_in": "r²SCAN+rVV10", "starting_structure": "a calculated one, made by putting other elements into a structure from the Materials Project or the Crystallography Open Database and relaxing it with the learned potential PET-OMat"}, "values": {"electron_mass_mₑ": 0.17, "electron_masses_by_direction_mₑ": {"along c": 0.16, "along a": 0.17, "along b": 0.19}, "electron_density_of_states_mass_mₑ": 0.16, "effective_density_of_conduction_states_at_300_K_per_cm3": 1.7e+18, "conduction_bottom_at": "Γ", "distance_to_the_next_conduction_band_eV": 0.24, "hole_mass_mₑ": 0.79, "hole_masses_by_direction_mₑ": {"along a": 0.45, "along c": 0.71, "along b": 5.1}, "hole_density_of_states_mass_mₑ": 1.0, "effective_density_of_valence_states_at_300_K_per_cm3": 2.7e+19, "valence_top_at": "zone-boundary point k = (0, 1, 0)", "distance_to_the_next_valence_band_eV": 0.11}, "ground_state": {"method": "r²SCAN+rVV10", "program": "dft", "energy_above_hull_meV_per_atom": 13, "magnetic_order": "none"}, "notes_on_the_results": {"notes": ["The remaining notes are on the crystal's structure and ground state.", "The crystal lies 13 meV per atom above another structure of this formula, one built by analogy with a form of K₂LiInAs₂, in space group Cmce."]}, "run_times": {"this_property": ["r²SCAN+rVV10 single point with band energies, 6 runs (12 atoms, 32 k-points): from 10 s (bands at 252 k-points) to 22 s (bands at 265 k-points) on 16 vCPUs, summing to 81 s.", "BoltzTraP2, band interpolation and Boltzmann transport (12 atoms, 5 bands, 684 irreducible k-points): 22 s on 4 vCPUs (AMD EPYC).", "Together these used 23 vCPU-minutes."]}}